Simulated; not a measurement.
{"formula": "Pb2NbO2(SeO3)2Cl", "space_group": "P2_1", "property": "the gap in a hybrid whose exact exchange follows the crystal's screening at every distance", "method": {"name": "a range-separated dielectric-dependent hybrid, starting from the crystal as relaxed in r²SCAN", "program": "dft", "run_in": "DD-RSH-CAM with spin–orbit coupling", "in_general": "DD-RSH-CAM (Chen et al., 2018, Phys. Rev. Materials 2, 073803) has full exact exchange at short range, and at long range a share 1/ε∞, by r²SCAN. Elements beyond Ni bring spin–orbit coupling, except beside some lanthanides. Zero-point motion is omitted. On 37 semiconductors without O or Cu, at measured cells, its mean error was 0.16 eV, and plain HSE06's 0.22. Many oxides' gaps are 0.5 to 1 eV too wide. The DFT code gives the permittivity, the screening and the levels. Our own scripts fit the range, and find the band edges, taking levels between the k-mesh's points from a like hybrid of shorter range.", "caveats": ["Where a band edge is made of d levels whose shell isn't full, DD-RSH-CAM's gap can be far too wide: by 1 to 3 eV in the monoxides from MnO to NiO (Liu et al., 2020, J. Phys.: Condens. Matter 32, 015502). In our tests it is 0.7 eV too wide in TiO₂, whose shell is empty, and in LiCoO₂, whose cobalt has no moment, it is 6.5 eV where HSE06 gives 4.2."]}, "notes": ["The DFT code calculated the crystal as relaxed in r²SCAN, with no atom moved, and made its orbitals self-consistent in the dielectric-dependent hybrid DD-RSH-CAM. Here its share of exact exchange falls from 100% at short range to 23.6% at long range, and the rest is PBE's. The share is half way down when two electrons are 0.37 Å apart.", "Where a band edge is made of d levels whose shell isn't full, DD-RSH-CAM's gap can be far too wide: by 1 to 3 eV in the monoxides from MnO to NiO (Liu et al., 2020, J. Phys.: Condens. Matter 32, 015502). In our tests it is 0.7 eV too wide in TiO₂, whose shell is empty, and in LiCoO₂, whose cobalt has no moment, it is 6.5 eV where HSE06 gives 4.2."], "structure": {"cell": {"a": 8.656, "b": 5.429, "c": 10.803, "beta": 112.31}, "sites": [["Pb", "2a", 0.1837, 0, 0.202], ["Pb", "2a", 0.3122, 0.4523, 0.5213], ["Nb", "2a", 0.342, 0.4465, 0.9302], ["Se", "2a", 0.1142, 0.9479, 0.7932], ["Se", "2a", 0.483, 0.4443, 0.2715], ["Cl", "2a", 0.1421, 0.9306, 0.4523], ["O", "2a", 0.0918, 0.3998, 0.2654], ["O", "2a", 0.1262, 0.2184, 0.8807], ["O", "2a", 0.1759, 0.7344, 0.923], ["O", "2a", 0.3185, 0.3815, 0.1267], ["O", "2a", 0.3289, 0.505, 0.7648], ["O", "2a", 0.421, 0.6967, 0.3339], ["O", "2a", 0.4383, 0.2198, 0.3672], ["O", "2a", 0.4695, 0.1415, 0.9637]], "relaxed_in": "r²SCAN", "starting_structure": "a measured one from the Crystallography Open Database"}, "values": {"band_gap_by_DD-RSH-CAM_in_eV": 4.65, "excess_of_the_least_direct_gap_over_the_band_gap_by_DD-RSH-CAM_in_eV": 0.26, "electronic_permittivity_by_r²SCAN": 4.23, "inverse_range_of_the_screening_in_Å⁻¹": 1.29}, "notes_on_the_results": {"notes": ["The share at long range is the inverse of the electronic permittivity, which by perturbation theory in r²SCAN is 4.23, the mean of the principal values 3.78, 4.32 and 4.61.", "The inverse range, μ = 1.29 Å⁻¹, is fitted to the screening, as calculated at 1980 wavevectors in the random-phase approximation on r²SCAN's bands.", "Band gap in DD-RSH-CAM, with spin–orbit coupling: 4.65 eV, indirect, from the zone-boundary point k = (0, 0.5, 0.5) to Γ. The least direct gap is 4.91 eV, at the zone-boundary point k = (0, 0, 0.5). Without the coupling the band gap is the same. The change that the coupling makes was found on a coarser k-mesh. Here k is in the reciprocal axes of the conventional cell."]}, "run_times": {"this_calculation": ["r²SCAN DFPT permittivity and Born charges with their ground state (28 atoms, 36 k-points, further k-points of its own for the field's response): 49 s on 16 vCPUs (AMD EPYC).", "RPA@r²SCAN dielectric matrix at one q-point with its ground state (28 atoms, 2 k-points, 1,959 empty bands, 150 eV screening cutoff): 2.4 min on 16 vCPUs (Intel Xeon).", "DD-RSH-CAM single point (28 atoms, 30 k-points): 9.0 min on 32 vCPUs (AMD EPYC).", "DD-RSH-CAM single point (28 atoms, 9 k-points): 3.1 min on 16 vCPUs (Intel Xeon).", "DD-RSH-CAM's screened stand-in single point with band energies (28 atoms, 30 k-points, bands at 7 k-points): 4.9 min on 32 vCPUs (AMD EPYC).", "DD-RSH-CAM's screened stand-in single point with band energies (28 atoms, 9 k-points, bands at 8 k-points): 7.0 min on 16 vCPUs (Intel Xeon).", "r²SCAN+SOC single point with band energies (28 atoms, 12 k-points, with a search for the band edges over many further k-points): 52 s on 16 vCPUs (Intel Xeon).", "DD-RSH-CAM+SOC single point (28 atoms, 9 k-points): 4.8 min on 32 vCPUs (AMD EPYC).", "DD-RSH-CAM's screened stand-in+SOC single point with band energies (28 atoms, 9 k-points, bands at 3 k-points): 7.5 min on 32 vCPUs (AMD EPYC).", "Together these used 18 vCPU-hours."]}}